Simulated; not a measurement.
{"formula": "ScCo2B4", "space_group": "Immm", "property": "magnetocrystalline anisotropy and orbital moments", "method": {"name": "r²SCAN with spin–orbit coupling, in the projected form, by second variation, summed by tetrahedra", "program": "dft", "known_error": "On 20 ferromagnetic metals in our tests, given their measured structures and orders, it had the measured easy direction for 16 and the anisotropy constant within a factor of two for 10, but another order can reverse its sign. r²SCAN has no unique form for spins that can tilt. On 60 random magnets with small cells, in the DFT code but with smearing, older PAW data and coarser k-meshes, the spin–orbit part in its multicollinear form, which we trust less, differed from the projected form's by a median of 21%, and had the other sign for 6. In the projected form, second variation came within 10% of self-consistent runs for 56 of the 58 of those that had both."}, "notes": ["The anisotropy is for 0 K, and includes the dipolar energy. We haven't tested the orbital moments against measurements.", "The remaining notes are on the crystal's structure and ground state.", "r²SCAN puts the magnetic metals Cr, Fe and Co too low in energy beside many of their compounds, so one that has been made can seem unstable, most of all where that element is among its competing phases."], "caution": "The crystal's structure or ground state is in some doubt; see the notes after the results.", "values": {"anisotropy_constant_MJ_per_m3": 0.61, "anisotropy_energy_meV_per_magnetic_atom": 0.12, "easy_axis": "[0 1 −0.42]", "hard_axis": "[0 1 0.16]", "direction_is_clear_of_the_k_point_error": true, "orbital_moments_μB": {"spins along [0 1 −0.42]": {"Co": 0.041}, "spins along a": {"Co": 0.024}}}, "structure": {"cell": {"a": 3.002, "b": 3.23, "c": 12.495}, "sites": [["Sc", "2a", 0, 0, 0], ["Co", "4j", 0.5, 0, 0.188], ["B", "4i", 0, 0, 0.4224], ["B", "4j", 0.5, 0, 0.3499]], "relaxed_in": "r²SCAN", "starting_structure": "a calculated one from the Alexandria database"}, "ground_state": {"method": "r²SCAN", "program": "dft", "energy_above_hull_meV_per_atom": 108, "magnetic_order": "antiferromagnetic"}, "notes_on_the_results": {"notes": ["In the calculated order, spins are opposed in half of the Co–Co pairs at 2.69 Å and in none at 3.00 Å. The real crystal's pattern can be another.", "Spin–orbit coupling is added to the collinear state by second variation. In r²SCAN the spin moments within atomic spheres are Co ±0.88 μB.", "The easiest direction is [0 1 −0.42]. Spins along a cost 0.116 meV per magnetic atom more, and along [0 1 0.16], the hardest, 0.147. The barrier between the first two is K = 0.61 MJ/m³, to within about 0.02 from the k-points and how they are summed. The order has less symmetry than the crystal, and this is for the domain whose spins are reversed by the shortest step along [1 1 −1] and kept by that along [111].", "In meV per magnetic atom, the energy along a less that along [0 1 −0.42] is made of +0.111 from spin–orbit coupling in second variation with smearing, +0.007 from removing the smearing and −0.001 from the dipolar fields between the atoms (without a sample's shape). Half the change in each element's spin–orbit energy is Sc +0.001, Co +0.109, B +0.000. That splits what two elements cause together equally between them, and would add up to the first part if second order were exact.", "Orbital moments are means over a site's atoms, projected on orthogonalised (Löwdin) atomic orbitals, in second variation, and positive where parallel to the atom's spin.", "The dipolar part is summed over the spin density of the run without spin–orbit coupling. It leaves out each atom's field on itself, taking an atom to be all the points that lie nearest to it. With touching spheres as the atoms, it would be −0.002 meV per magnetic atom, in place of −0.001.", "In its projected form, r²SCAN sees the spin density only along the direction that is being tested, so a tilt of the spins away from that direction has no exchange field.", "The finest k-mesh has 2,304 points. The directions' energies are summed on it by tetrahedra, which have no smearing but converge more slowly with the k-mesh. The density, the spin and orbital moments and the elements' shares have a Gaussian smearing of 0.1 eV. The PAW data and the cutoff, of 561 eV, are the defaults of the DFT code.", "The remaining notes are on the crystal's structure and ground state.", "DFT often gives a metal weak moments that the real one lacks, so this one's may not be real.", "Against the structure on which the magnetic orders were first compared, the lowest one's relaxation strains the crystal by up to 1.2%."]}, "run_times": {"this_property": ["r²SCAN single point (14 atoms, 288 k-points, spin-polarised): 40 s on 4 vCPUs (Intel Xeon).", "NumPy and SciPy, dipolar sum over the spin density: 10 s on 4 vCPUs (Intel Xeon).", "r²SCAN single point with force-theorem magnetic anisotropy, continued from the converged state (14 atoms, 288 k-points, 2,304-point k-mesh for the non-self-consistent bands, spin-polarised): 7.0 min on 4 vCPUs (Intel Xeon).", "Together these used 31 vCPU-minutes."]}}